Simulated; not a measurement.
{"formula": "Gd3NbO7", "space_group": "C222_1", "property": "band gap", "method": {"name": "HSE06, without phonons or spin–orbit coupling", "program": "dft", "known_error": "In our tests on 35 oxides of early transition metals to which it gave over 4 eV, HSE06's gap was always wider than the measured one, mostly an edge of absorption, by 1.0 eV on average."}, "notes": ["HSE06 with spin–orbit coupling isn't set up here for magnets.", "Coordinates of k are in the reciprocal axes of the conventional cell.", "The remaining notes are on the crystal's structure and ground state.", "r²SCAN can choose the wrong magnetic order, or give one to a crystal that really has none."], "caution": "The crystal's structure or ground state is in some doubt; see the notes after the results.", "values": {"band_gap_eV": 4.34, "gap_type": "indirect", "valence_top_at": "zone-boundary point k = (0, 1, 0)", "conduction_bottom_at": "Γ", "least_direct_gap_eV": 4.58, "least_direct_gap_at": "Γ", "band_gap_with_spin_orbit_eV": null}, "structure": {"cell": {"a": 7.601, "b": 10.618, "c": 7.522}, "sites": [["Gd", "4a", 0.0349, 0, 0], ["Gd", "8c", 0.2324, 0.2685, 0.7593], ["Nb", "4a", 0.5024, 0, 0], ["O", "4b", 0, 0.1288, 0.25], ["O", "4b", 0, 0.5653, 0.25], ["O", "4b", 0, 0.8612, 0.25], ["O", "8c", 0.1762, 0.3729, 0.0439], ["O", "8c", 0.204, 0.3778, 0.4771]], "relaxed_in": "r²SCAN", "starting_structure": "a calculated one from the Materials Project"}, "ground_state": {"method": "r²SCAN", "program": "dft", "energy_above_hull_meV_per_atom": 0, "band_gap_eV": 3.24, "magnetic_order": "antiferromagnetic", "kind_of_order_is_decided_in_this_method": false}, "notes_on_the_results": {"notes": ["The remaining notes are on the crystal's structure and ground state.", "The magnetic order is undecided, since the lowest states are too close to rank with confidence.", "The gap depends on the order: in r²SCAN and on the same k-points, another state, with a net moment of 7.0 μB per formula unit, has a gap that is 0.16 eV narrower."]}, "run_times": {"this_property": ["HSE06 single point with band energies (22 atoms, 3×3×3 k-mesh, bands at 3 k-points, spin-polarised): 5.2 min on 16 vCPUs (AMD EPYC)."]}}